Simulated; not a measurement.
{"formula": "Pt5AgP", "space_group": "P4/mmm", "property": "Raman spectrum", "method": {"name": "harmonic modes at Γ, from force constants by perturbation theory in r²SCAN", "program": "The DFT code, with our own scripts for the modes and their symmetries", "known_error": "In our tests on 8 metals, half of 23 measured Raman lines were met within 2.1%, but three were 13 to 15% off."}, "notes": ["The lines' areas aren't calculated.", "The k-points can move a metal's low modes far: in our tests a denser mesh raised one by half in one metal, and made a large imaginary one real in another.", "The values leave out spin–orbit coupling."], "caution": "Some of these results are doubtful; see the notes after them.", "structure": {"cell": {"a": 3.92, "c": 7.068}, "sites": [["Pt", "1a", 0, 0, 0], ["Pt", "4i", 0, 0.5, 0.2978], ["Ag", "1c", 0.5, 0.5, 0], ["P", "1b", 0, 0, 0.5]], "relaxed_in": "r²SCAN", "starting_structure": "a calculated one from the Materials Project"}, "values": {"lines_allowed_by_symmetry": 4, "strongest_line_cm-1": null, "strongest_line_percent_of_area": null, "strongest_line_efficiency_1e-9_per_cm_per_sr": null, "total_efficiency_1e-9_per_cm_per_sr": null, "lines": [{"frequency_cm-1": 48, "symmetry": "Eg", "kinetic_energy_and_motion": "Pt 100%"}, {"frequency_cm-1": 127, "symmetry": "B1g", "kinetic_energy_and_motion": "Pt 100%"}, {"frequency_cm-1": 134, "symmetry": "A1g", "kinetic_energy_and_motion": "Pt 100%"}, {"frequency_cm-1": 156, "symmetry": "Eg", "kinetic_energy_and_motion": "Pt 100%"}], "optical_modes_by_where_symmetry_allows_them": {"Raman": "A1g + B1g + 2Eg", "infrared": "3A2u + 4Eu", "neither Raman nor infrared": "B2u"}}, "ground_state": {"method": "r²SCAN", "program": "dft", "energy_above_hull_meV_per_atom": 22, "magnetic_order": "none"}, "notes_on_the_results": {"notes": ["In r²SCAN the crystal has no gap, so any laser would be in resonance.", "Its harmonic spectrum, by frozen waves, has a mode of 18i cm⁻¹ at A, so the crystal may distort at 0 K, and all of this is for the undistorted structure."]}, "run_times": {"this_property": ["r²SCAN DFPT Γ-point phonons with their ground state (7 atoms, 810 k-points): 8.0 min on 16 vCPUs (AMD EPYC)."]}}